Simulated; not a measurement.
{"defect": "a vacancy of O", "passivant": "F", "place": "3.0 Å into the orthorhombic Hf₀.₅Zr₀.₅O₂ from interface 1, orthorhombic Hf₀.₅Zr₀.₅O₂(100) under amorphous SiO₂", "stack": "orthorhombic Hf₀.₅Zr₀.₅O₂(100) on amorphous SiO₂", "series": ["the passivants of one O vacancy (at O98, a vacancy of O) in a stack of orthorhombic Hf₀.₅Zr₀.₅O₂(100) on amorphous SiO₂, by the passivant", "F at the O vacancy of orthorhombic Hf₀.₅Zr₀.₅O₂ in a stack of orthorhombic Hf₀.₅Zr₀.₅O₂(100) on amorphous SiO₂, by its depth at interface 1, orthorhombic Hf₀.₅Zr₀.₅O₂(100) under amorphous SiO₂"], "model": "The clean cell has 261 atoms and is 11.3 × 11.3 Å in the plane. It repeats 13 Å of orthorhombic Hf₀.₅Zr₀.₅O₂ and 13 Å of amorphous SiO₂, with no vacuum. The periodic stack has 13 Å of orthorhombic Hf₀.₅Zr₀.₅O₂(100), at its own lattice, and 13 Å of amorphous SiO₂, with two abrupt interfaces and no hydrogen. The crystal's longest axis is normal to the interfaces, so it is polarised along them, and not across them. The glass was melted and quenched between the crystal's faces, with springs to keep the crystal whole, on the learned potential NEP89, and then annealed on the learned potential PET-MAD, while a restraint kept the layers from polarising along the normal. This one was chosen from 8 that r²SCAN relaxed, by their energies, gaps, built-in fields and odd coordinations. It was made with Hf, of which Zr then replaced half, in an ordered pattern. r²SCAN aged it by keeping whichever of 252 local disturbances lowered it, and relaxed its atoms and its period. It is one model of many possible local structures.", "method": "Plane-wave PAW DFT in our DFT code, with waves that fade out about a cutoff of 510 eV and end at 561, the one k-point (¼, ¼, ¼) and 0.01 eV of Gaussian smearing. The meta-GGA r²SCAN and the screened hybrid HSE06 each relaxed all the atoms, at a fixed lattice. The learned potential PET-MAD, which knows no charge, relaxed 40 starts of the bare defect and 46 with the passivant, and proposed their forms. Rough neutral single points, and then the relaxed states' orbitals, suggested which charges could be stable with the Fermi level between about -0.2 and 5.8 eV on HSE06's scale below. No charge past ±4 was tried, nor past ±2 in a cell that differs from the clean one only by an O atom or an added H. r²SCAN relaxed the likeliest forms, and any that were built by rule, with the charge +2, +1, 0, −1 or −2 when bare and +1 or 0 with the passivant. In each charge that the bare defect or the passivated one held, it also relaxed any new form among the lowest two that another learned potential found from those forms and 32 or more distortions. For the bare and the passivated defect that search had two rounds, whose starts and forms are counted together, repeats included. The second had more and other distortions, and handed up to twice as many forms to r²SCAN. HSE06 relaxed the lowest of them, and further starts. Each charge's lowest state was then solved again with a free spin and a search for lower electronic states. A charge counts only if it stays at the defect, and its periodic images are removed by this study's own solution of Komsa and Pasquarello's model for layered dielectrics. The single points are only of the charges that HSE06 holds. So small a cell can't show a shallow level. A layer's band edges are calculated apart, in the same functional on a k-mesh, and lined up by the potential at its inner atoms. They are the bulk material's, and lack a thin layer's confinement, though a monolayer's are those of the lone sheet. A crystal's have r²SCAN's shift from spin–orbit coupling, which nothing else has, and a glass's lie in the tails of its bands. No energy has vibrations or temperature.", "known_errors": "Against 10 measured activation energies of H₂'s reaction with dangling bonds and of the H's loss, with zero-point terms, HSE06 was 0.35 eV off on average (16% of their size). That missed our marks, but beat predicting no change between like cases. The others' mean misses were: HISS 0.36 eV (17%), r²SCAN 0.39 eV (18%). At the Si and Ge of a channel, its barriers counted from H₂ in the gas were on average 0.33 eV too low (21%), and its energies to free an H atom 0.48 eV too high (18%). Some of the measured barriers count from H₂ dissolved in the oxide, which could move that first error by 0.1 eV (6%) either way. Those are all in Si, SiGe, SiC or SiO₂, and no other material's, passivant's or step's energy was checked. r²SCAN's anharmonic X–H stretches were on average 2.6% from 12 measured ones, some of them on free surfaces. That failed our check, as it did no better between like cases than predicting no change. Against 10 measured levels of dangling bonds at Si and SiC under SiO₂, HSE06 was 0.58 eV off on average (28% of the gap). That failed our check, as it did no better between like cases than predicting no change. On Si its +1/0 levels were on average 0.31 eV too low (28%), and its 0/−1 levels 0.13 eV too high (12%). On SiC those of a C adatom over a second-layer C, which may not be the measured centre, were 2.01 eV too high (62%). Against 46 measured levels of main-group defects in bulk crystals, placed in the middle of such stacks' channels, HSE06 gave a value for 43, and was 0.13 eV off on average (7% of the gap). That missed our marks, but beat predicting no change between like cases. Against 24 measured levels of transition metals placed likewise, HSE06 was 0.18 eV off on average (13% of the gap). That passed our check. Against 9 measured levels in insulators, which are less surely assigned, HSE06 gave a value for 7, and was 0.54 eV off on average (8% of the insulator's calculated gap), mostly too low. That missed our marks, but beat predicting no change between like cases. Against 36 measured valence offsets at insulators, HSE06 was 0.73 eV off on average (36% of their size), mostly too low. That missed our marks, but beat predicting no change between like cases. HSE06's isotropic hyperfine couplings were a median of 22% from 9 measured ones. That missed our marks, but beat predicting no change between like cases. A 4×4 k-mesh moved r²SCAN's formation energies of seven defects by up to 0.03 eV (about 1%) in a stack on Si that is 12 Å wide, and a Si vacancy's by 0.18 eV (about 5%) in one of 11 Å. The search for forms had one round unless the method says two, and it can miss a lower one, above all in a glass. After one round, a harder search put some charge over 0.1 eV lower in r²SCAN in 18 of 70 random defects, by 0.55 eV on average (19% of those formation energies) and up to 1.3. After two, a third round did so in 8 of 50 others, by 0.47 eV on average (23% of those formation energies) and up to 1.0. A state with fewer than two unpaired electrons had our DFT code's light search for lower electronic states, and its standard one lowered none of 180 such states. In 139 defects, VASP's r²SCAN levels on the same structures differed by 0.02 eV on average (0.8% of the first layer's HSE06 gap). In 73 cases drawn at random, a wider search from another seed found a passivated form over 0.1 eV lower in r²SCAN for 21, by up to 3.44 eV (74% of its binding energy). In 69 cases, VASP's r²SCAN binding energy on the same structures differed by 0.03 eV on average (0.5%).", "notes": ["The lone interstitial: In HSE06's charge −1 it brings the new bonds Zr22–O81, Zr32–F262, Hf38–F262, Hf39–O94 and Hf47–F262. Charge +1 is lower in part of the gap, with holes in a new bond between two of the stack's anions beside the F.", "Bare: In r²SCAN charge +2 lies 1.63 eV lower, by its relaxation alone, once the defect has moved to a site nearby, which isn't counted here.", "With the passivant: Other charges were tried only in r²SCAN, which gave none that HSE06 took up. This cell can't show a shallow level."], "conventions": "Edges, levels and orbitals count from each functional's own valence edge of orthorhombic Hf₀.₅Zr₀.₅O₂, where that layer comes nearest to the bare defect, though a lone interstitial inside that layer counts from the edge at its own place. A built-in field makes that edge vary with depth, which moves any energy that changes the charge. A binding energy is what it takes to remove the passivant, and a reaction energy is negative where passivation gives energy off. An energy at an edge or at mid-gap has the Fermi level there in orthorhombic Hf₀.₅Zr₀.₅O₂, and each defect in its lowest held charge. Atoms keep their numbers in the clean stack, added ones follow those, and z runs across the layers. Each near atom is at its periodic image nearest the defect, so a bond may cross the cell's edge. An IAO charge is an atom's charge in our DFT code's intrinsic atomic orbitals.", "band_edges_eV": {"HSE06": {"orthorhombic Hf₀.₅Zr₀.₅O₂": {"valence": 0.0, "conduction": 5.57}, "amorphous SiO₂": {"valence": -0.61, "conduction": 6.86}}, "HISS": {"orthorhombic Hf₀.₅Zr₀.₅O₂": {"valence": 0.0, "conduction": 6.44}, "amorphous SiO₂": {"valence": -0.66, "conduction": 7.89}}, "TASK": {"orthorhombic Hf₀.₅Zr₀.₅O₂": {"valence": 0.0, "conduction": 5.2}, "amorphous SiO₂": {"valence": -0.61, "conduction": 7.89}}, "r²SCAN": {"orthorhombic Hf₀.₅Zr₀.₅O₂": {"valence": 0.0, "conduction": 4.45}, "amorphous SiO₂": {"valence": -0.52, "conduction": 5.84}}, "G₀W₀ from HSE06, in the bulk crystal, on HSE06's scale, with no like correction to the defect's levels": {"known_error": "G₀W₀'s edges aren't shown to be better than the hybrids'. It has no vertex terms or vibrations, its gap of Si is 1.41 eV, or 26% over the 1.12 measured at room temperature, and a start from r²SCAN made seven crystals' gaps 6 to 15% narrower.", "orthorhombic Hf₀.₅Zr₀.₅O₂": {"valence": -0.77, "conduction": 5.62}}}, "binding_energy_eV": {"against a free F atom": {"with both in charge +1": {"HSE06": 6.8, "HISS": 7.05, "r²SCAN": 7.11}, "at the valence edge": {"HSE06": 2.74, "HISS": 2.3, "r²SCAN": 3.82}, "at mid-gap": {"HSE06": 5.52, "HISS": 5.52, "r²SCAN": 6.05}, "at the conduction edge": {"HSE06": 4.5, "HISS": 4.45, "r²SCAN": 5.71}}, "against interstitial F, as found at one place 3.5 Å into the orthorhombic Hf₀.₅Zr₀.₅O₂": {"at the valence edge, with that as the fluoride ion": {"HSE06": 3.23, "r²SCAN": 3.16}, "at mid-gap, with that as the fluoride ion": {"HSE06": 3.23, "r²SCAN": 3.16}, "at the conduction edge, with that as the fluoride ion": {"HSE06": -0.58, "r²SCAN": 0.6}, "at the valence edge, with that in its lowest charge, which in HSE06 is +1": {"HSE06": -0.47, "r²SCAN": 1.12}}}, "reaction_energy_at_mid-gap_eV": {"exchanging atoms with F₂ molecules": {"HSE06": -4.75, "HISS": -4.87, "r²SCAN": -5.19}, "from HF, giving off 1/2 H₂": {"HSE06": -1.84, "HISS": -1.83, "r²SCAN": -2.38}}, "effect on the gap of orthorhombic Hf₀.₅Zr₀.₅O₂": {"bare, it has a deep level in the gap; with the passivant, it has the charge +1 across the gap, as a fixed charge or an ionised donor": ["HSE06", "HISS", "r²SCAN"]}, "lowest_held_charges_as_the_Fermi_level_rises_through_that_gap": {"bare": {"HSE06": ["+2", "+1", "0", "−1", "−2"], "HISS": ["+2", "+1", "0", "−1", "−2"], "TASK": ["+2", "+1", "0", "−1", "−2"], "r²SCAN": ["+2", "+1", "0", "−1", "−2"]}, "passivated": {"HSE06": ["+1"], "HISS": ["+1"], "r²SCAN": ["+1"]}}, "charge_transition_levels_eV": {"bare": {"+2/+1": {"HSE06": 4.06, "HISS": 4.75, "TASK": 3.5, "r²SCAN": 3.28}, "+1/0": {"HSE06": 4.14, "HISS": 4.85, "TASK": 3.7, "r²SCAN": 3.41}, "0/−1": {"HSE06": 5.08, "HISS": 5.81, "TASK": 4.64, "r²SCAN": 4.24}, "−1/−2": {"HSE06": 5.17, "HISS": 6.08, "TASK": 4.73, "r²SCAN": 4.32}}, "passivated": "No deep level was found."}, "agreement_of_the_functionals": {"spread_of_the_binding_energy_at_mid-gap": "0.53 eV, or 10% of HSE06's binding energy", "all_give_the_reaction_with_the_elements_one_sign": true, "all_give_one_effect_on_the_gap": true}, "bare_at_mid-gap_in_HSE06": [{"charge": "+2", "net_spin_moment_mu_B": 0, "atoms": [{"atom": "Zr31", "bonds_angstrom": {"O51": 2.052, "O101": 2.064, "O67": 2.082, "O81": 2.121, "O79": 2.193, "O117": 2.195, "O130": 2.447}, "iao_charge": 1.6, "iao_charge_in_the_clean_stack": 1.62}, {"atom": "Hf37", "bonds_angstrom": {"O83": 2.05, "O107": 2.081, "O66": 2.089, "O80": 2.094, "O118": 2.124, "O121": 2.209}, "iao_charge": 1.54, "iao_charge_in_the_clean_stack": 1.55}, {"atom": "Zr42", "bonds_angstrom": {"O243": 1.911, "O132": 2.127, "O106": 2.161, "O130": 2.205, "O118": 2.259, "O197": 2.29, "O199": 2.352}, "iao_charge": 1.65, "iao_charge_in_the_clean_stack": 1.64}, {"atom": "Hf46", "bonds_angstrom": {"O243": 1.948, "O117": 2.016, "O225": 2.073, "O121": 2.075, "O233": 2.076, "O103": 2.32}, "iao_charge": 1.55, "iao_charge_in_the_clean_stack": 1.56}], "distances_across_the_defect_angstrom": {"Hf37–Hf46": 3.65, "Zr42–Hf46": 3.76, "Zr31–Hf46": 3.88, "Hf37–Zr42": 3.9, "Zr31–Hf37": 4.18, "Zr31–Zr42": 4.22}, "new_bonds_angstrom": {"Zr31–O130": 2.45, "Zr42–O199": 2.35}, "largest_move_of_a_host_atom_angstrom": {"within 5 Å": 0.7, "beyond": 0.51}, "localised_orbitals": [{"eV": 5.0, "spin": "both", "filling": 0.0, "share_on_the_near_atoms": 0.71, "largest_shares": {"Hf37": 0.19, "Zr31": 0.13, "O51": 0.05, "O83": 0.05}}], "included_correction_for_periodic_images_eV": 0.05}], "passivated_in_HSE06": [{"charge": "+1", "net_spin_moment_mu_B": 0, "atoms": [{"atom": "F262", "bonds_angstrom": {"Zr31": 2.182, "Hf37": 2.194, "Zr42": 2.514}, "bond_angles_degrees": [102.5, 125.5, 132.0], "iao_charge": -0.51}], "new_bonds_angstrom": {"Zr31–F262": 2.18, "Hf37–F262": 2.19, "Zr42–F262": 2.51}, "largest_move_of_a_host_atom_angstrom": {"within 5 Å": 0.25, "beyond": 0.08}, "included_correction_for_periodic_images_eV": 0.01, "near_atoms_angstrom": {"F262": [0.0, 0.0, 0.0], "Zr31": [1.15, -1.59, -0.96], "Hf37": [-0.18, 2.14, -0.43], "Zr42": [-1.48, -0.28, 2.01], "O118": [-1.83, 1.56, 0.91], "O243": [0.35, -0.06, 2.61], "O51": [0.55, -0.4, -2.57], "O117": [2.48, -0.8, 0.59], "O80": [-1.57, 1.31, -1.75], "O130": [-1.09, -2.23, 1.16], "O83": [1.66, 1.86, -1.3], "O121": [1.09, 2.31, 1.36], "Hf46": [2.07, 0.61, 1.96], "O81": [-0.61, -2.67, -1.44], "O106": [-2.98, -0.74, 0.54], "O101": [1.48, -3.08, 0.47], "Zr33": [-3.34, 0.77, -0.78]}}], "charges_tried_and_not_held_with_the_passivant": {"r²SCAN": {"0": "an electron lay in the stack's own empty states, wholly or in part"}}, "run_times": ["r²SCAN relaxation in our DFT code, 61 runs (260 to 262 atoms): 114 to 1,664 s each on 16 vCPUs (AMD EPYC, AMD EPYC 9755, AMD EPYC 9R45, Intel Xeon, Intel Xeon 6975P-C, Intel Xeon Platinum 8488C).", "search of the defect's forms with the learned potential PET-MAD, 6 runs (260 to 262 atoms): 226 to 586 s each on 16 vCPUs (AMD EPYC, Intel Xeon).", "r²SCAN single point with a search for lower states in our DFT code, 12 runs (260 to 262 atoms): 239 to 2,389 s each on 16 vCPUs (AMD EPYC, Intel Xeon).", "r²SCAN rough single points on the proposed forms in our DFT code, 10 runs (260 to 262 atoms): 76 to 1,906 s each on 16 vCPUs (AMD EPYC, Intel Xeon).", "relaxations with a learned potential, and not DFT, 18 runs (260 to 262 atoms): 6 to 24 s each on one shared H100.", "HSE06 relaxation in our DFT code, 3 runs (260 to 261 atoms): 552 to 1,081 s each on 16 vCPUs (AMD EPYC, Intel Xeon 6975P-C).", "HSE06 single point with a search for lower states in our DFT code (261 atoms): 51 s on one H200.", "HSE06 relaxation in our DFT code, 11 runs (260 to 262 atoms): 22 to 46 s each on one H100.", "HSE06 single point with a search for lower states in our DFT code, 5 runs (260 atoms): 51 to 70 s each on one H100.", "HISS single point with a search for lower states in our DFT code, 6 runs (260 to 261 atoms): 74 to 132 s each on one H100.", "TASK single point with a search for lower states in our DFT code, 5 runs (260 atoms): 18 to 42 s each on one H100.", "TASK single point with a search for lower states in our DFT code (261 atoms): 261 s on 16 vCPUs (AMD EPYC).", "r²SCAN relaxation in our DFT code (261 atoms): 13 s on one H100.", "HSE06 single point with a search for lower states in our DFT code, 4 runs (261 to 262 atoms): 1,551 to 3,568 s each on 32 vCPUs (AMD EPYC, Intel Xeon).", "HISS single point with a search for lower states in our DFT code (261 atoms): 1,075 s on 32 vCPUs (AMD EPYC).", "r²SCAN single point with a search for lower states in our DFT code (262 atoms): 20 s on one H100."]}